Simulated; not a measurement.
{"formula": "Zr2V3Co", "space_group": "R-3m", "property": "plasma frequency and Fermi velocity", "method": {"name": "r²SCAN", "program": "The DFT code and BoltzTraP2 26.3.1", "known_error": "In our tests on 28 metals, its plasma frequencies missed the measured ones by 13% in the median and were mostly too high, most of all in the magnets Fe and FeSn, at 1.7 and 2.6 times the measured."}, "notes": ["BoltzTraP2 interpolated the bands from 231 irreducible k-points. The sums over the Fermi surface are at 300 K, without spin–orbit coupling. The plasma frequency is Drude's, unscreened. All electrons are taken to have one mean free path λ, which isn't calculated. Correlations that make electrons heavier are left out.", "The remaining notes are on the crystal's structure and ground state.", "r²SCAN puts the magnetic metals Cr, Fe and Co too low in energy beside many of their compounds, so one that has been made can seem unstable, most of all where that element is among its competing phases."], "structure": {"cell": {"a": 5.139, "c": 12.432}, "sites": [["Zr", "6c", 0, 0, 0.374], ["V", "9d", 0.5, 0, 0.5], ["Co", "3a", 0, 0, 0]], "relaxed_in": "r²SCAN", "starting_structure": "a calculated one from the Alexandria database"}, "values": {"plasma_frequency_eV": 2.71, "rms_fermi_velocity_1e5_m_per_s": 2.94, "resistivity_times_mean_free_path_1e-16_ohm_m2": 20.7, "lowest_plasma_frequency_eV": 2.58, "highest_plasma_frequency_eV": 2.94, "resistivity_times_mean_free_path_along_best_axis_1e-16_ohm_m2": 16.6, "resistivity_times_mean_free_path_along_worst_axis_1e-16_ohm_m2": 23.7}, "ground_state": {"method": "r²SCAN", "program": "dft", "energy_above_hull_meV_per_atom": 12, "magnetic_order": "none"}, "notes_on_the_results": {"notes": ["The plasma frequency is 2.58 eV in the ab plane and 2.94 along c, with a root mean square of 2.71. On their own k-mesh, these sums have 0.51 states per eV and atom at the Fermi level.", "The resistivity times λ is 23.7 × 10⁻¹⁶ Ω m² in the ab plane and 16.6 along c, with a harmonic mean of 20.7."]}, "run_times": {"this_property": ["r²SCAN single point with band energies, 3 runs (6 atoms, 8×8×8 k-mesh): from 13 s (bands at 85 k-points) to 18 s (bands at 320 k-points) on 4 vCPUs (AMD EPYC), summing to 46 s.", "BoltzTraP2, band interpolation and Boltzmann transport, 2 runs (6 atoms, 7 bands): 7 s (85 irreducible k-points) and 7 s (231 irreducible k-points) on 4 vCPUs (AMD EPYC).", "Together these used 4.0 vCPU-minutes."]}}